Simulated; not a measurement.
{"formula": "AlSBr", "space_group": "Pca2_1", "property": "Bader charges", "method": {"name": "r²SCAN+rVV10, with Bader's analysis of the density", "program": "our DFT code", "known_error": "In our tests on over 100 crystals, our DFT code's and VASP's mean charges of an element differed by 0.01 e in the median, and by about 0.3 e at most, in perchlorates, where our DFT code's match a calculation with all the electrons."}, "notes": ["A Bader charge is not an oxidation state: in a salt it's usually smaller, and in an alloy it also counts how the atoms share the space.", "Our own script averages the atoms' charges, and gives any maximum of the density on a bond between two like atoms of a non-metal or metalloid to those atoms.", "The remaining notes are on the crystal's structure and ground state.", "The gap in r²SCAN+rVV10 is typically 20 to 30% too narrow, by our tests."], "caution": "The crystal's structure or ground state is in some doubt; see the notes after the results.", "values": {"mean_charges_e": {"Al": 2.35, "S": -1.59, "Br": -0.76}, "mean_basin_volumes_Å3": {"Al": 5.2, "S": 32.8, "Br": 40.9}}, "structure": {"cell": {"a": 6.411, "b": 8.178, "c": 6.022}, "sites": [["Al", "4a", 0.0811, 0.1233, 0], ["S", "4a", 0.0811, 0.1095, 0.3804], ["Br", "4a", 0.0554, 0.6397, 0.3839]], "relaxed_in": "r²SCAN+rVV10", "starting_structure": "a calculated one, made by putting other elements into a structure from the Materials Project or the Crystallography Open Database and relaxing it with the learned potential PET-OMat"}, "ground_state": {"method": "r²SCAN+rVV10", "program": "our DFT code", "energy_above_hull_meV_per_atom": 0, "magnetic_order": "none"}, "notes_on_the_results": {"notes": ["The remaining notes are on the crystal's structure and ground state.", "The crystal's relaxation moved far from the starting structure."]}, "run_times": {"this_property": ["Our DFT code, r²SCAN+rVV10 single point with Bader charges (12 atoms, 120 k-points): 43 s on 4 vCPUs (Intel Xeon)."]}}